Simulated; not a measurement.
{"formula": "TlGa2UBr8", "space_group": "P2/m", "property": "band gap", "method": {"name": "HSE06, without phonons or spin–orbit coupling", "program": "dft", "known_error": "We have no test on such magnets, and in our tests on four magnetic dioxides of actinides HSE06 missed the measured gap by 0.3 eV on average."}, "notes": ["Whether the gap is direct is judged in the zone of the magnetic cell, which is twice as large as the crystal's primitive cell and folds its bands.", "Spin–orbit coupling, which is left out, splits a partly filled f shell, and may change this gap markedly.", "The remaining notes are on the crystal's structure and ground state.", "A partly filled 5f shell has several states in r²SCAN, and a calculation can end in one that is up to 0.1 eV per atom above the lowest, with another gap and another ranking of the magnetic orders.", "The ground state's moments on uranium are the spins alone, without the orbital moments that spin–orbit coupling brings. The real moments on uranium, and their order, may be quite different, or they may vanish.", "r²SCAN puts the filled 5f levels of uranium too high and the empty ones too low, so the real gap may be much wider than r²SCAN's, as it was by 1.5 to 2 eV in our tests of three dioxides.", "r²SCAN+rVV10 can choose the wrong magnetic order, or give one to a crystal that really has none."], "caution": "The crystal's structure or ground state is in some doubt; see the notes after the results.", "structure": {"cell": {"a": 6.68, "b": 9.057, "c": 7.143, "beta": 89.68}, "sites": [["Tl", "1a", 0, 0, 0], ["Ga", "2l", 0.5, 0.2231, 0.5], ["U", "1b", 0, 0.5, 0], ["Br", "2m", 0.2639, 0, 0.3716], ["Br", "2n", 0.2126, 0.5, 0.3166], ["Br", "4o", 0.2484, 0.2891, 0.8588]], "relaxed_in": "r²SCAN+rVV10", "starting_structure": "a calculated one from the Alexandria database"}, "values": {"band_gap_eV": 0.83, "gap_type": "direct", "least_direct_gap_eV": 0.83, "band_gap_with_spin_orbit_eV": null}, "ground_state": {"method": "r²SCAN+rVV10", "program": "dft", "energy_above_hull_meV_per_atom": 187, "band_gap_eV": 0.34, "band_gap_with_spin_orbit_eV": 0.31, "magnetic_order": "antiferromagnetic"}, "notes_on_the_results": {"notes": ["HSE06 with spin–orbit coupling isn't set up here for magnets. The change that the coupling makes in r²SCAN+rVV10 would leave a gap of 0.80 eV, but what it does to this partly filled shell there needn't hold in HSE06.", "The remaining notes are on the crystal's structure and ground state.", "The crystal's strongest bonds, judged by their lengths, formed layers before its relaxation, and now form a three-dimensional network."]}, "run_times": {"this_property": ["HSE06 single point with band energies, 2 runs (24 atoms, 12 k-points, bands at 8 k-points, spin-polarised): 15 min to 4.0 h each on 32 vCPUs (Intel Xeon).", "PBEsol+U single point, 2 runs (24 atoms, 4 k-points, spin-polarised): 50 s to 1.7 min each on 4 vCPUs (Intel Xeon).", "PBEsol+U search for the lowest filling of the orbitals (24 atoms, 4 k-points, spin-polarised, light settings): 18 min on 4 vCPUs (Intel Xeon).", "Together these used 138 vCPU-hours."]}}